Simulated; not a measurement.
{"formula": "C4H12F6N2Si", "space_group": "C2/c", "property": "band gap", "method": {"name": "HSE06, without phonons or spin–orbit coupling, but for the values that name the coupling", "program": "dft", "known_error": "In our tests on crystals of molecules or rare-gas atoms, HSE06's gap was 2 to 4.6 eV narrower than our G₀W₀'s and 3.8 narrower than one measured band gap, though 0.3 above one edge of absorption."}, "notes": ["HSE06's band edges were sought on its k-mesh, at points where the ground state's bands lie at or near their edges, and where its own levels pointed to a narrower gap. So a place that symmetry doesn't fix is usually taken from those bands, and is only rough.", "Coordinates of k are in the reciprocal axes of the conventional cell."], "structure": {"cell": {"a": 10.642, "b": 7.139, "c": 11.061, "beta": 98.8}, "sites": [["N", "8f", 0.2249, 0.1275, 0.3975], ["H", "8f", 0.0648, 0.2663, 0.4407], ["H", "8f", 0.1221, 0.3533, 0.3089], ["H", "8f", 0.1695, 0.026, 0.35], ["H", "8f", 0.1708, 0.4287, 0.988], ["H", "8f", 0.1877, 0.0114, 0.5618], ["H", "8f", 0.1986, 0.3497, 0.6475], ["Si", "4e", 0, 0.7773, 0.25], ["C", "8f", 0.1497, 0.3028, 0.4019], ["C", "8f", 0.2286, 0.4486, 0.4781], ["F", "8f", 0.0173, 0.0541, 0.6466], ["F", "8f", 0.0236, 0.3896, 0.6473], ["F", "8f", 0.1603, 0.2227, 0.7995]], "relaxed_in": "r²SCAN+rVV10", "starting_structure": "a measured one from the Crystallography Open Database"}, "values": {"band_gap_eV": 9.25, "gap_type": "indirect, but nearly direct", "valence_top_at": "near k = (0, 0.5, 0)", "conduction_bottom_at": "Γ", "least_direct_gap_eV": 9.26, "least_direct_gap_at": "Γ", "band_gap_with_spin_orbit_eV": 9.25}, "ground_state": {"method": "r²SCAN+rVV10", "program": "dft", "energy_above_hull_meV_per_atom": 91, "band_gap_eV": 7.69, "magnetic_order": "none"}, "notes_on_the_results": {"notes": ["Spin–orbit coupling doesn't change the gap in r²SCAN on this structure, and so is taken not to change HSE06's.", "The remaining notes are on the crystal's structure and ground state.", "Its volume ends 6% smaller than in the measured structure from which it began. The calculation leaves out thermal and zero-point expansion."]}, "run_times": {"this_property": ["HSE06 single point with band energies (50 atoms, 16 k-points, bands at 3 k-points): 24 s on 16 vCPUs (AMD EPYC).", "r²SCAN single point (50 atoms, 24 k-points): 15 s on 4 vCPUs (AMD EPYC).", "r²SCAN single point (50 atoms, 108 k-points): 9 s on 16 vCPUs (AMD EPYC).", "r²SCAN single point with band energies, 2 runs (50 atoms, 24 k-points): 7 s (bands at 14 k-points) and 10 s (bands at 43 k-points) on 16 vCPUs (AMD EPYC).", "r²SCAN+SOC single point with band energies (50 atoms, 24 k-points, with a search for the band edges over many further k-points): 20 s on 16 vCPUs (AMD EPYC).", "Together these used 20 vCPU-minutes.", "Of these, the runs added for a study of the band edges with spin–orbit coupling (methods run: r²SCAN, r²SCAN+SOC) used 13 vCPU-minutes.", "A calculation may also rest on runs that weren't added for it."]}}